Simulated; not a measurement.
{"formula": "Rh2FeGa", "space_group": "P4/mmm", "property": "relaxed structure and formation energy", "method": {"name": "r²SCAN", "program": "dft", "known_error": "On magnetic metals in our tests, it missed measured formation enthalpies by 0.08 eV per atom and volumes by 2% on average. Its competing phases and elements may have used any of our builds. Put on one zero, their energies agreed within 0.13 meV per atom in nine of ten, but about one magnetic run in fifty ended in another state."}, "notes": ["A learned potential took the relaxation's first steps, and DFT finished it. No distortion of lower symmetry was looked for, except any that an order of spins or orbitals brings, so the crystal may be unstable against one.", "The hull is built from a list of measured and predicted phases of these elements, in the same method. Most of those were relaxed by a learned potential and then loosely by DFT, which in a few left the potential's cell as it was.", "In our tests the cohesive energies of 22 transition metals missed by 0.4 eV per atom on average, and a compound carries its elements' errors in proportion.", "The states at the Fermi level are averaged over about 0.1 eV.", "r²SCAN puts the magnetic metals Cr, Fe and Co too low in energy beside many of their compounds, so one that has been made can seem unstable, most of all where that element is among its competing phases. In our tests, the formation energies of CoSb, Co₂P, Zr₂Co, HfCo₂, FeGe, FeSi and Cr₃Si lay about 0.1 to 0.2 eV per atom above measured ones, but those of Pt's alloys with Cr or Fe (CrPt₃, FePt, FePt₃ and Fe₃Pt) lay about as far below.", "r²SCAN can give a metal moments that are too large, or that the real one lacks, and can choose the wrong order."], "structure": {"cell": {"a": 3.011, "c": 5.924}, "sites": [["Rh", "2g", 0, 0, 0.2508], ["Fe", "1c", 0.5, 0.5, 0], ["Ga", "1d", 0.5, 0.5, 0.5]], "relaxed_in": "r²SCAN", "before_relaxation": {"source": "a calculated one from the Open Quantum Materials Database", "space_group": "P4/mmm", "cell": {"a": 3.032, "c": 5.983}, "sites": [["Rh", "2g", 0, 0, 0.2504], ["Fe", "1c", 0.5, 0.5, 0], ["Ga", "1d", 0.5, 0.5, 0.5]]}}, "values": {"formation_energy_eV_per_atom": -0.508, "energy_above_hull_meV_per_atom": 40, "cohesive_energy_eV_per_atom": 5.1, "band_gap_eV": 0.0, "states_at_fermi_level_per_eV_per_atom": 0.44, "unenhanced_sommerfeld_coefficient_mJ_per_K2_per_mol_of_atoms": 1.04, "density_g_per_cm3": 10.24, "volume_Å3_per_atom": 13.43, "magnetic_order": "ferromagnetic", "kind_of_order_is_decided_in_this_method": true, "net_moment_μB_per_formula_unit": 4.47, "dimensions_of_bonding": 3, "is_polar": false, "nearest_neighbours_Å": {"Rh–Ga": 2.59, "Rh–Fe": 2.6}, "neighbours": {"Rh": "4 Ga at 2.59 Å, 4 Fe at 2.60 Å and 6 Rh (1 at 2.95, 1 at 2.97 and 4 at 3.01 Å)", "Fe": "8 Rh at 2.60 Å, 2 Ga at 2.96 Å and 4 Fe at 3.01 Å", "Ga": "8 Rh at 2.59 Å, 2 Fe at 2.96 Å and 4 Ga at 3.01 Å"}, "lowest_mixture_of_other_formulas": [{"formula": "FeRh3Ga2", "space_group": "P-3m1", "share_of_atoms": 0.6, "formation_energy_eV_per_atom": -0.61, "structure_is_by_analogy": true}, {"formula": "Fe3Rh4Ga", "space_group": "P4/mmm", "share_of_atoms": 0.4, "formation_energy_eV_per_atom": -0.391, "structure_is_from": "Alexandria"}], "energy_above_that_mixture_meV_per_atom": 14}, "notes_on_the_results": {"notes": ["The formation energy is relative to fcc Rh, ferromagnetic bcc Fe and α-Ga.", "The crystal lies 40 meV per atom above another structure of this formula, one from the Materials Project in space group Fm-3m. That structure has a formation energy of −0.548 eV per atom and 13.4 Å³ per atom, and is listed with 4 atoms in its primitive cell. On its own mesh of k-points, that structure's gap is zero in r²SCAN."]}, "run_times": {"relaxation_and_ground_state": ["The learned potential PET-OMat, first guess at the structure, which DFT may not use (4 atoms): 10 s on 4 vCPUs (AMD EPYC).", "r²SCAN single point, 11 runs: from 7 s (4 atoms, 192 k-points, spin-polarised) to 20 s (8 atoms, 288 k-points, spin-polarised, light settings) on 4 vCPUs (Intel Xeon), summing to 2.3 min.", "r²SCAN single point, 3 runs (spin-polarised): from 15 s (16 atoms, 150 k-points, light settings) to 38 s (16 atoms, 968 k-points) on 16 vCPUs (Intel Xeon), summing to 82 s.", "r²SCAN relaxation (4 atoms, 648 k-points, spin-polarised, 5 steps): 15 s on 4 vCPUs (Intel Xeon).", "r²SCAN relaxation, 4 runs (spin-polarised): from 10 s (8 atoms, 324 k-points, 6 steps) to 22 s (8 atoms, 360 k-points, 7 steps) on 16 vCPUs (Intel Xeon), summing to 71 s.", "r²SCAN single point with band energies (4 atoms, 3,872 k-points, bands at 364 k-points, spin-polarised): 13 s on 16 vCPUs (Intel Xeon).", "Together these used 55 vCPU-minutes."]}}